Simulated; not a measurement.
{"formula": "CeTiO3Br", "space_group": "C2/m", "property": "Bader charges", "method": {"name": "r²SCAN+U (U = 1 eV on Ce and 1.4 eV on Ti), with Bader's analysis of the density", "program": "our DFT code", "known_error": "In our tests on over 100 crystals, our DFT code's and VASP's mean charges of an element differed by 0.01 e in the median, and by about 0.3 e at most, in perchlorates, where our DFT code's match a calculation with all the electrons."}, "notes": ["Sites are numbered by element in the order of the structure's list, and are given only where an element's atoms differ by 0.05 e or more.", "A Bader charge is not an oxidation state: in a salt it's usually smaller, and in an alloy it also counts how the atoms share the space.", "Our own script averages the atoms' charges, and gives any maximum of the density on a bond between two like atoms of a non-metal or metalloid to those atoms.", "The remaining notes are on the crystal's structure and ground state.", "In our tests on UO₂, CeO₂ and CeF₃, the gap in r²SCAN+U was about 1 to 3 eV too narrow (against the measured gaps in Chen and Kaltsoyannis, J. Phys. Chem. C 126, 11426, 2022; Lukens et al., Chemical Science, 2023; and Itoh et al., Journal of Luminescence, 2009).", "r²SCAN+U can choose the wrong magnetic order, or give one to a crystal that really has none."], "caution": "The crystal's structure or ground state is in some doubt; see the notes after the results.", "values": {"mean_charges_e": {"Ce": 2.12, "Ti": 2.38, "O": -1.26, "Br": -0.74}, "charges_of_unlike_sites_e": {"O1": -1.29, "O2": -1.25, "O3": -1.23}, "mean_basin_volumes_Å3": {"Ce": 18.9, "Ti": 7.1, "O": 14.3, "Br": 34.6}}, "structure": {"cell": {"a": 9.847, "b": 4.016, "c": 10.891, "beta": 105.89}, "sites": [["Ce", "4i", 0.2222, 0, 0.2224], ["Ti", "4i", 0.3766, 0, 0.5579], ["O", "4i", 0.1695, 0, 0.4452], ["O", "4i", 0.344, 0, 0.7193], ["O", "4i", 0.4263, 0, 0.3884], ["Br", "4i", 0.1091, 0, 0.8997]], "relaxed_in": "r²SCAN+U (U = 1 eV on Ce and 1.4 eV on Ti)", "starting_structure": "a calculated one, made by putting other elements into a structure from the Materials Project or the Crystallography Open Database and relaxing it with the learned potential PET-OMat"}, "ground_state": {"method": "r²SCAN+U", "program": "our DFT code", "energy_above_hull_meV_per_atom": 15, "magnetic_order": "ferromagnetic", "kind_of_order_is_decided_in_this_method": false}, "notes_on_the_results": {"notes": ["The remaining notes are on the crystal's structure and ground state.", "The magnetic order is undecided, since the lowest states are too close to rank with confidence."]}, "run_times": {"this_property": ["Our DFT code, r²SCAN+U single point with Bader charges (12 atoms, 200 k-points, spin-polarised): 29 s on 16 vCPUs (AMD EPYC)."]}}